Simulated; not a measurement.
{"formula": "Nb4N3", "space_group": "I4/mmm", "property": "Raman spectrum", "method": {"name": "harmonic modes at Γ, from force constants by perturbation theory in r²SCAN", "program": "The DFT code, with our own scripts for the modes and their symmetries", "known_error": "In our tests on 8 metals, half of 23 measured Raman lines were met within 2.1%, but three were 13 to 15% off."}, "notes": ["Only a few kinds of bond are examined in naming a mode's motion, so it may also stretch others.", "The lines' areas aren't calculated.", "The k-points can move a metal's low modes far: in our tests a denser mesh raised one by half in one metal, and made a large imaginary one real in another."], "caution": "Some of these results are doubtful; see the notes after them.", "structure": {"cell": {"a": 4.397, "c": 8.61}, "sites": [["Nb", "4c", 0, 0.5, 0], ["Nb", "4e", 0, 0, 0.2596], ["N", "2a", 0, 0, 0], ["N", "4d", 0, 0.5, 0.25]], "relaxed_in": "r²SCAN", "starting_structure": "a calculated one from the Materials Project"}, "values": {"lines_allowed_by_symmetry": 4, "strongest_line_cm-1": null, "strongest_line_percent_of_area": null, "strongest_line_efficiency_1e-9_per_cm_per_sr": null, "total_efficiency_1e-9_per_cm_per_sr": null, "lines": [{"frequency_cm-1": 142, "symmetry": "A1g", "kinetic_energy_and_motion": "Nb 100%"}, {"frequency_cm-1": 162, "symmetry": "Eg", "kinetic_energy_and_motion": "Nb 90%"}, {"frequency_cm-1": 514, "symmetry": "Eg", "kinetic_energy_and_motion": "N 90%; stretches Nb–N"}, {"frequency_cm-1": 606, "symmetry": "B1g", "kinetic_energy_and_motion": "N 100%; stretches Nb–N"}], "optical_modes_by_where_symmetry_allows_them": {"Raman": "A1g + B1g + 2Eg", "infrared": "3A2u + 4Eu", "neither Raman nor infrared": "B2u"}}, "ground_state": {"method": "r²SCAN", "program": "dft", "energy_above_hull_meV_per_atom": 80, "magnetic_order": "none"}, "notes_on_the_results": {"notes": ["In r²SCAN the crystal has no gap, so any laser would be in resonance.", "A separate calculation of its harmonic spectrum, by frozen waves, found no imaginary mode at its own wavevectors."]}, "run_times": {"this_property": ["r²SCAN DFPT Γ-point phonons with their ground state (7 atoms, 1,024 k-points): 3.9 min on 16 vCPUs (AMD EPYC)."]}}